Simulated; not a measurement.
{"material": "Ca(001) on ZrN(110) (rock salt structure)", "family": "metal films on conducting carbides and nitrides", "design": {"metal": "Ca(001)", "substrate": "ZrN(110)"}, "interface": "Ca(001) on ZrN(110) (rock salt structure)", "metal_structure": "fcc", "model": "A clean film on a clean face, at 0 K. It is strained to a common cell with at least six of its atoms to a layer, and never to a smaller one or a multiple of that, even where the two lattices match, so it usually meets the face at many different sites. The work of adhesion is the work to part them, or twice the metal's surface energy if that is less. The contact angle follows from it by the Young–Dupré equation.", "method": "r²SCAN+rVV10 with PAW at 450 eV, in the DFT code. The learned potential PET-MAD searched for the face's reconstruction and the film's placing, and DFT relaxed the lowest that it found, with the ceramic's lower half held and the film's outer layers rigid. There is no dipole correction. Each material's crystal and surface energy, and an insulator's band edges, were calculated once beforehand, and aren't among this design's timed runs.", "check_against_measurements": {"summary": "The work of adhesion was compared with published wetting, mostly read at second hand (Samsonov 1980, Xiao 1996, Nicholas 1998, Frage 2002, and others). Nearly all is of liquid drops, whose works were divided by 0.78, the median ratio of the liquids' measured tensions to the calculated surface energies. Only six pairs on these crystals were scored, too few for a verdict. Changes between Ag, Cu, Co and Ni on TiN were 0.89 J/m² off, against 1.68 for predicting none. The one change of substrate was 2.7 J/m² off, against a single doubtful angle for Co on ZrN, so the least change is supported only for a change of metal. On TiN and TiC, Ag, Cu, Co and Sn came out 0.5 to 1.2 J/m² too high. Pairs that reacted in the laboratory or were disputed were left out, though some are allowed here, such as Co on TiC. The angle was not scored, and the height is unchecked. Those six are all on the rock salt structure. Two that were found later, Cu on Mo₂C and Ag on Ti₂SnC, were missed by 0.1 and 0.2 J/m². The second was calculated to wet fully, so its value is just twice silver's surface energy. The other structures are unchecked, as are films of Sb, Bi and compounds.", "properties": {"work of adhesion": {"bar": "missed, with an error in a change of 1.30 J/m² where at most 0.45 was allowed, on 4 independent changes where 8 were needed", "least_change_taken_as_resolved": "1.5 J/m²"}}}, "caution": "Some of these results are doubtful; see the notes after them.", "work_of_adhesion_J_per_m2": 1.1, "work_to_part_J_per_m2": 2.5, "work_to_part_before_sides_relax_J_per_m2": 3.35, "work_to_part_by_PET_MAD_J_per_m2": 2.36, "given_back_as_sides_relax_J_per_m2": {"film": 0.73, "ceramic": 0.12}, "contact_angle_degrees": 0, "metal_surface_energy_J_per_m2": 0.55, "ceramic_surface_energy_mean_of_both_faces_J_per_m2": 3.06, "first_layer_above_highest_ceramic_atom_angstrom": 1.8, "first_layer_to_nearest_ceramic_atom": {"Ca–Zr": {"least_angstrom": 3.32, "mean_angstrom": 3.35, "film_atoms": 6, "film_atoms_near_the_least": 6, "near_means_within_angstrom": 0.35}, "Ca–N": {"least_angstrom": 2.39, "mean_angstrom": 2.41, "film_atoms": 6, "film_atoms_near_the_least": 6, "near_means_within_angstrom": 0.35}}, "in_the_top_angstrom_of_a_cell_of_the_bare_face": "1 N and 1 Zr", "area_angstrom2": 88.9, "film_principal_strains": [0.0104, -0.0474], "angle_as_laid_between_film_shortest_in_plane_bond_and_face_shortest_repeat_degrees": 11.4, "k_mesh": [5, 2, 1], "structure_relaxed_by_PET_MAD": {"cell_angstrom": [[3.237, 4.577, 0.0], [-12.946, 9.154, 0.0], [0.0, 0.0, 29.94]], "elements": ["Zr", "Zr", "Zr", "Zr", "Zr", "Zr", "N", "N", "N", "N", "N", "N", "Zr", "Zr", "Zr", "Zr", "Zr", "Zr", "N", "N", "N", "N", "N", "N", "Zr", "Zr", "Zr", "Zr", "Zr", "Zr", "N", "N", "N", "N", "N", "N", "Zr", "Zr", "Zr", "Zr", "Zr", "Zr", "N", "N", "N", "N", "N", "N", "Zr", "Zr", "Zr", "Zr", "Zr", "Zr", "N", "N", "N", "N", "N", "N", "Zr", "Zr", "Zr", "Zr", "Zr", "Zr", "N", "N", "N", "N", "N", "N", "Ca", "Ca", "Ca", "Ca", "Ca", "Ca", "Ca", "Ca", "Ca", "Ca", "Ca", "Ca", "Ca", "Ca", "Ca", "Ca", "Ca", "Ca", "Ca", "Ca", "Ca", "Ca", "Ca", "Ca"], "positions_angstrom": [[-8.09, 11.445, 5.529], [-4.854, 6.868, 5.529], [-8.09, 6.868, 5.529], [-1.617, 6.868, 5.529], [1.619, 2.29, 5.529], [-1.617, 2.29, 5.529], [-8.091, 9.155, 5.5], [-4.854, 4.578, 5.5], [-4.854, 9.155, 5.5], [-1.617, 4.578, 5.5], [-11.327, 9.155, 5.5], [1.619, 4.578, 5.5], [-9.708, 9.156, 6.931], [-6.472, 4.578, 6.931], [-6.472, 9.156, 6.931], [-3.235, 4.578, 6.931], [0.001, 0.001, 6.931], [0.001, 4.578, 6.931], [-9.709, 11.444, 6.994], [-6.472, 6.867, 6.994], [-9.709, 6.867, 6.994], [-3.236, 6.867, 6.994], [0.001, 2.29, 6.994], [-3.236, 2.29, 6.994], [-8.091, 11.443, 8.634], [-4.855, 6.866, 8.634], [-8.091, 6.866, 8.634], [-1.618, 6.866, 8.634], [1.618, 2.289, 8.634], [-1.618, 2.289, 8.634], [-8.091, 9.154, 8.634], [-4.855, 4.577, 8.634], [-4.855, 9.154, 8.634], [-1.618, 4.577, 8.634], [-11.328, 9.154, 8.634], [1.618, 4.577, 8.634], [-9.714, 9.155, 10.276], [-6.476, 4.573, 10.278], [-6.478, 9.151, 10.276], [-3.24, 4.578, 10.29], [-0.004, 0.005, 10.277], [-0.004, 4.582, 10.28], [-9.71, 11.446, 10.257], [-6.474, 6.862, 10.259], [-9.712, 6.864, 10.255], [-3.236, 6.864, 10.262], [-0.0, 2.294, 10.26], [-3.238, 2.291, 10.263], [-8.097, 11.444, 11.939], [-4.865, 6.854, 11.947], [-8.103, 6.855, 11.936], [-1.625, 6.866, 11.954], [-11.325, 11.456, 11.94], [-1.62, 2.303, 11.95], [-8.098, 9.149, 11.928], [-4.857, 4.571, 11.944], [-4.861, 9.142, 11.931], [-1.621, 4.583, 11.947], [-11.326, 9.16, 11.93], [1.62, 4.59, 11.935], [-9.713, 9.158, 13.436], [-6.484, 4.56, 13.435], [-6.488, 9.138, 13.43], [-3.243, 4.578, 13.47], [0.007, 0.027, 13.434], [0.003, 4.602, 13.439], [-9.704, 11.443, 13.531], [-6.486, 6.847, 13.532], [-9.718, 6.851, 13.53], [-3.246, 6.858, 13.549], [0.008, 2.295, 13.537], [-3.234, 2.288, 13.552], [-4.883, 11.375, 15.371], [-1.663, 11.408, 15.423], [-11.306, 11.514, 15.381], [-4.854, 16.018, 15.377], [-14.579, 16.016, 15.456], [-11.301, 16.064, 15.44], [-4.528, 12.441, 18.873], [-3.94, 8.644, 18.68], [-8.743, 15.131, 18.888], [-8.26, 11.501, 19.016], [-13.07, 18.331, 18.397], [-12.516, 14.311, 18.67], [-6.094, 9.96, 21.666], [-2.318, 10.723, 21.666], [-10.41, 13.012, 21.666], [-6.634, 13.775, 21.666], [-14.725, 16.063, 21.666], [-10.949, 16.826, 21.666], [-4.476, 12.249, 24.44], [-3.936, 8.435, 24.44], [-8.791, 15.3, 24.44], [-8.252, 11.486, 24.44], [-13.107, 18.352, 24.44], [-12.567, 14.538, 24.44]]}, "structure_relaxed_by_DFT": {"cell_angstrom": [[3.237, 4.577, 0.0], [-12.946, 9.154, 0.0], [0.0, 0.0, 29.94]], "elements": ["Zr", "Zr", "Zr", "Zr", "Zr", "Zr", "N", "N", "N", "N", "N", "N", "Zr", "Zr", "Zr", "Zr", "Zr", "Zr", "N", "N", "N", "N", "N", "N", "Zr", "Zr", "Zr", "Zr", "Zr", "Zr", "N", "N", "N", "N", "N", "N", "Zr", "Zr", "Zr", "Zr", "Zr", "Zr", "N", "N", "N", "N", "N", "N", "Zr", "Zr", "Zr", "Zr", "Zr", "Zr", "N", "N", "N", "N", "N", "N", "Zr", "Zr", "Zr", "Zr", "Zr", "Zr", "N", "N", "N", "N", "N", "N", "Ca", "Ca", "Ca", "Ca", "Ca", "Ca", "Ca", "Ca", "Ca", "Ca", "Ca", "Ca", "Ca", "Ca", "Ca", "Ca", "Ca", "Ca", "Ca", "Ca", "Ca", "Ca", "Ca", "Ca"], "positions_angstrom": [[-8.09, 11.445, 5.529], [-4.854, 6.868, 5.529], [-8.09, 6.868, 5.529], [-1.617, 6.868, 5.529], [1.619, 2.29, 5.529], [-1.617, 2.29, 5.529], [-8.091, 9.155, 5.5], [-4.854, 4.578, 5.5], [-4.854, 9.155, 5.5], [-1.617, 4.578, 5.5], [-11.327, 9.155, 5.5], [1.619, 4.578, 5.5], [-9.708, 9.156, 6.931], [-6.472, 4.578, 6.931], [-6.472, 9.156, 6.931], [-3.235, 4.578, 6.931], [0.001, 0.001, 6.931], [0.001, 4.578, 6.931], [-9.709, 11.444, 6.994], [-6.472, 6.867, 6.994], [-9.709, 6.867, 6.994], [-3.236, 6.867, 6.994], [0.001, 2.29, 6.994], [-3.236, 2.29, 6.994], [-8.091, 11.443, 8.634], [-4.855, 6.866, 8.634], [-8.091, 6.866, 8.634], [-1.618, 6.866, 8.634], [1.618, 2.289, 8.634], [-1.618, 2.289, 8.634], [-8.091, 9.154, 8.634], [-4.855, 4.577, 8.634], [-4.855, 9.154, 8.634], [-1.618, 4.577, 8.634], [-11.328, 9.154, 8.634], [1.618, 4.577, 8.634], [-9.71, 9.155, 10.287], [-6.474, 4.572, 10.285], [-6.475, 9.15, 10.286], [-3.236, 4.577, 10.286], [0.001, 0.005, 10.288], [0.002, 4.582, 10.288], [-9.709, 11.446, 10.261], [-6.476, 6.86, 10.259], [-9.712, 6.864, 10.259], [-3.237, 6.862, 10.261], [0.003, 2.295, 10.263], [-3.234, 2.292, 10.263], [-8.092, 11.443, 11.926], [-4.863, 6.848, 11.928], [-8.101, 6.848, 11.923], [-1.618, 6.865, 11.932], [-11.319, 11.46, 11.931], [-1.61, 2.305, 11.934], [-8.097, 9.147, 11.86], [-4.856, 4.57, 11.863], [-4.86, 9.139, 11.86], [-1.615, 4.584, 11.866], [-11.324, 9.162, 11.863], [1.624, 4.592, 11.866], [-9.709, 9.154, 13.396], [-6.488, 4.54, 13.388], [-6.487, 9.118, 13.389], [-3.238, 4.576, 13.39], [0.015, 0.034, 13.396], [0.013, 4.612, 13.394], [-9.701, 11.453, 13.517], [-6.485, 6.847, 13.509], [-9.715, 6.857, 13.51], [-3.245, 6.857, 13.516], [0.012, 2.31, 13.519], [-3.232, 2.301, 13.52], [-4.879, 11.321, 15.281], [-1.663, 11.346, 15.336], [-11.293, 11.563, 15.303], [-4.842, 16.009, 15.281], [-14.578, 16.026, 15.366], [-11.297, 16.124, 15.351], [-4.476, 12.544, 18.524], [-3.927, 8.754, 18.244], [-8.801, 15.036, 18.563], [-8.27, 11.507, 18.781], [-13.07, 18.326, 18.235], [-12.527, 14.196, 18.254], [-6.091, 9.963, 21.338], [-2.315, 10.726, 21.338], [-10.406, 13.014, 21.338], [-6.63, 13.777, 21.338], [-14.722, 16.066, 21.338], [-10.946, 16.828, 21.338], [-4.472, 12.251, 24.112], [-3.933, 8.437, 24.112], [-8.788, 15.303, 24.112], [-8.248, 11.488, 24.112], [-13.103, 18.354, 24.112], [-12.564, 14.54, 24.112]]}, "work_of_adhesion_is_capped": "The calculated work to part is larger than the metal's own work of cohesion, so the work of adhesion is the latter. The work to part is the interface's, and a margin of under about 0.1 J/m² doesn't settle which would break first.", "notes_on_the_results": {"warnings": ["The first layer's atoms have moved sideways against one another by 1.5 Å in rms, so that layer has turned or rearranged under the rest of the film, and the results are for that structure. In PET-MAD this placing takes 2.36 J/m² to part, against a median of 2.20 for all 16."]}, "run_times": ["search of a film's placings with PET-MAD (96 atoms): 68 s on 16 vCPUs (AMD EPYC).", "r²SCAN+rVV10 relaxation of a slab, 6 runs (24 to 96 atoms): 33 to 575 s each on 16 vCPUs (AMD EPYC, Intel Xeon)."]}